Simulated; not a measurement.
{"formula": "Zr2Co3Ga4", "space_group": "Fmmm", "property": "magnetocrystalline anisotropy and orbital moments", "method": {"name": "r²SCAN with spin–orbit coupling, in the projected form, by second variation, summed by tetrahedra, without the spins' canting", "program": "dft", "known_error": "On 20 ferromagnetic metals in our tests, given their measured structures and orders, it had the measured easy direction for 16 and the anisotropy constant within a factor of two for 10, but another order can reverse its sign. r²SCAN has no unique form for spins that can tilt. On 60 random magnets with small cells, in the DFT code but with smearing, older PAW data and coarser k-meshes, the spin–orbit part in its multicollinear form, which we trust less, differed from the projected form's by a median of 21%, and had the other sign for 6."}, "notes": ["The anisotropy is for 0 K, and includes the dipolar energy. We haven't tested the orbital moments against measurements.", "The remaining notes are on the crystal's structure and ground state.", "r²SCAN puts the magnetic metals Cr, Fe and Co too low in energy beside many of their compounds, so one that has been made can seem unstable, most of all where that element is among its competing phases.", "r²SCAN can give a metal moments that are too large, or that the real one lacks, and can choose the wrong order."], "caution": "The crystal's structure or ground state is in some doubt; see the notes after the results.", "structure": {"cell": {"a": 5.072, "b": 8.709, "c": 12.073}, "sites": [["Zr", "8i", 0, 0, 0.3776], ["Co", "4a", 0, 0, 0], ["Co", "8e", 0.25, 0.25, 0], ["Ga", "16m", 0, 0.1665, 0.1628]], "relaxed_in": "r²SCAN", "starting_structure": "a calculated one from the Alexandria database"}, "values": {"anisotropy_constant_MJ_per_m3": 0.3, "anisotropy_energy_meV_per_magnetic_atom": 0.082, "easy_axis": "b", "hard_axis": "c", "direction_is_clear_of_the_k_point_error": true, "orbital_moments_μB": {"spins along b": {"Zr": -0.004, "Co1": 0.083, "Co2": 0.054}, "spins along a": {"Zr": -0.004, "Co1": 0.069, "Co2": 0.048}}}, "ground_state": {"method": "r²SCAN", "program": "dft", "energy_above_hull_meV_per_atom": 112, "magnetic_order": "antiferromagnetic", "kind_of_order_is_decided_in_this_method": false}, "notes_on_the_results": {"notes": ["In the calculated order, spins are opposed in half of the Co1–Co2 pairs at 2.52 Å and in all of the Co2–Co2 pairs at 2.54 Å. An element's sites are numbered as they come in the structure. The real crystal's pattern can be another.", "Spin–orbit coupling is added to the collinear state by second variation. In r²SCAN the spin moments within atomic spheres are Co1 ±1.14, Co2 ±0.81 μB.", "The easiest direction is b. Spins along a cost 0.082 meV per magnetic atom more, and along c, the hardest, 0.105. The barrier between the first two is K = 0.295 MJ/m³, to within about 0.041 from the k-points and how they are summed.", "In meV per magnetic atom, the energy along a less that along b is made of +0.056 from spin–orbit coupling in second variation with smearing, +0.023 from removing the smearing and +0.003 from the dipolar fields between the atoms (without a sample's shape). Half the change in each element's spin–orbit energy is Zr +0.003, Co +0.057, Ga −0.006. That splits what two elements cause together equally between them, and would add up to the first part if second order were exact.", "Orbital moments are means over a site's atoms, projected on orthogonalised (Löwdin) atomic orbitals, in second variation, and positive where parallel to the atom's spin.", "The dipolar part is summed over the spin density of the run without spin–orbit coupling. It leaves out each atom's field on itself, taking an atom to be all the points that lie nearest to it.", "In its projected form, r²SCAN sees the spin density only along the direction that is being tested, so a tilt of the spins away from that direction has no exchange field. Symmetry lets the spins cant when they lie along some of these directions. The projected form leaves out the energy of that canting, which can exceed the whole anisotropy, and reverse its sign.", "The finest k-mesh has 1,296 points. The directions' energies are summed on it by tetrahedra, which have no smearing but converge more slowly with the k-mesh. The density, the spin and orbital moments and the elements' shares have a Gaussian smearing of 0.1 eV. The PAW data and the cutoff, of 561 eV, are the defaults of the DFT code.", "The remaining notes are on the crystal's structure and ground state.", "In its magnetic order, a distortion shifts atoms by up to 0.01 Å, which is averaged out in the structure that is given."]}, "run_times": {"this_property": ["r²SCAN single point (18 atoms, 162 k-points, spin-polarised): 52 s on 8 vCPUs (Intel Xeon).", "NumPy and SciPy, dipolar sum over the spin density: 7 s on 8 vCPUs (Intel Xeon).", "r²SCAN single point with force-theorem magnetic anisotropy, continued from the converged state (18 atoms, 162 k-points, 1,296-point k-mesh for the non-self-consistent bands, spin-polarised): 11 min on 8 vCPUs (Intel Xeon).", "Together these used 94 vCPU-minutes."]}}